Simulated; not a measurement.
{"material": "amorphous P₀.₆Si₀.₄O₁.₆₇N₀.₄₂ on Si", "family": "amorphous insulators on silicon, germanium and other cubic channels", "design": {"channel": "Si", "host": "P", "guest": "Si", "share": 0.4, "nitrogen": 0.2}, "what": "one periodic stack of amorphous P₀.₆Si₀.₄O₁.₆₇N₀.₄₂ and Si(001), with two interfaces", "formula": "N20O78P24Si104", "method": "A stack is periodic, with two abrupt interfaces on Si(001), and has no native oxide, interlayer, hydrogen or fixed charge. The insulator has just enough extra anions to take the electrons of the faces' cut bonds. The insulator was melted and quenched between the faces by the learned potential PET-MAD, with every mass set to 25 u, under restraints that keep the channel whole, its back bonds free of anions, the anions apart and the film unpolarised. Then r²SCAN relaxed it for up to about eight steps at one k-point, with the channel's inner planes held, and lined up the two sides by the potentials at their atoms. The insulator's edges are medians over 4 cells of the glass alone, which PET-MAD quenched and r²SCAN relaxed. They are from PBE0 with 1/ε∞ of exact exchange, in one snapshot of PET-MAD's zero-point and 300 K vibrations. The channel's edges are HSE06's at r²SCAN's lattice, with the valence edge raised as spin–orbit coupling raises r²SCAN's. The code is our DFT code, but for the channel's lattice and spin–orbit shift and the glass's ε∞, which are VASP's.", "check_against_measurements": {"summary": "This method failed its check, against internal photoemission from one group on 12 channels and photoemission from seven groups on silicon. Between channels, a change in the insulator's conduction edge over the channel's valence edge was 0.68 eV off (root mean square), where 0.5 was allowed and predicting no change gives 0.70. A change of insulator was 0.69 eV off for electrons, against 0.64, and 0.87 for holes, against 0.92. Without silica, both were about twice as far off as predicting no change. Against internal photoemission, the conduction edges of insulators other than silica lay 0.5 eV too low on silicon, on average, and 0.5 eV too high on germanium. Barriers for holes were 0.7 eV too high on average, and Al₂O₃'s and HfO₂'s on silicon 0.9 to 2.3 eV too high. Nine of the alloy channels weren't compared, SiGe among them. The channel's gap, which the barrier for electrons subtracts, is unchecked, as are the density, the permittivity and the bonds.", "properties": {}}, "caveats": ["The potential feels no long-range field, and it sets where the ions near the interface end up, and so the interface's dipole. Melting eight pairs again in r²SCAN moved their mean barriers by up to 0.7 eV, and the standard errors leave that out.", "A stack has a gap if r²SCAN gives it over 0.3 eV at its one k-point. The others are averaged in, and the mean is unsound if they are the majority.", "By our own rule, a cell is partly crystallised if its cations' strongest Bragg peak is over half a perfect crystal's. Glassy ones have 0.15 to 0.4 of it, and some lie between.", "The hybrid's gaps of these glasses can miss those of real films by about 2 eV either way. Silica's is 9.9 eV against a measured 8.9 (Afanas'ev and Stesmans, 2000)."], "this_stack": {"electron_barrier_ev": null, "hole_barrier_ev": null, "r2scan_gap_at_one_k_point_ev": 0.03}, "mean_of_all_stacks": {"electron_barrier_ev": null, "hole_barrier_ev": null, "percent_with_a_gap": 20.0}, "partly_crystallised": false, "strongest_bragg_peak_of_the_cations": 0.212, "mean_atom_of_the_channel_faces": {"bonds_to_insulator_anions": 2.25, "bonds_to_insulator_cations": 0.0, "bonds_along_the_face": 0.0, "share_with_under_four_bonds": 0.0}, "largest_force_left_ev_angstrom": 0.256, "quench_ps": 13.8, "structure_from_learned_potential": {"lattice_angstrom": [[10.88, 0.0, 0.0], [0.0, 10.88, 0.0], [0.0, 0.0, 32.629]], "sites_fractional": [["Si", 0.027, 0.0357, 0.4102], ["Si", 0.2304, 0.2473, 0.4243], ["Si", 0.042, 0.5465, 0.4178], ["Si", 0.2243, 0.7872, 0.4191], ["Si", 0.4637, 0.9594, 0.4069], ["Si", 0.761, 0.235, 0.4194], ["Si", 0.5498, 0.5464, 0.4077], ["Si", 0.7408, 0.7431, 0.4102], ["Si", 0.128, 0.3829, 0.3784], ["Si", 0.372, 0.1363, 0.3796], ["Si", 0.1225, 0.8898, 0.3686], ["Si", 0.3507, 0.6328, 0.3825], ["Si", 0.6335, 0.3704, 0.3782], ["Si", 0.8702, 0.122, 0.3719], ["Si", 0.6184, 0.8665, 0.3688], ["Si", 0.888, 0.6315, 0.3744], ["Si", 0.0011, 0.2563, 0.3347], ["Si", 0.2581, 0.0117, 0.3322], ["Si", 0.0022, 0.7549, 0.3312], ["Si", 0.2516, 0.498, 0.3349], ["Si", 0.5011, 0.2518, 0.3358], ["Si", 0.7476, 0.9964, 0.3317], ["Si", 0.4935, 0.7346, 0.3339], ["Si", 0.7564, 0.5001, 0.3349], ["Si", 0.125, 0.125, 0.2918], ["Si", 0.375, 0.375, 0.2918], ["Si", 0.125, 0.625, 0.2918], ["Si", 0.375, 0.875, 0.2918], ["Si", 0.625, 0.125, 0.2918], ["Si", 0.875, 0.375, 0.2918], ["Si", 0.625, 0.625, 0.2918], ["Si", 0.875, 0.875, 0.2918], ["Si", 0.0, 0.0, 0.2501], ["Si", 0.25, 0.25, 0.2501], ["Si", 0.0, 0.5, 0.2501], ["Si", 0.25, 0.75, 0.2501], ["Si", 0.5, 0.0, 0.2501], ["Si", 0.75, 0.25, 0.2501], ["Si", 0.5, 0.5, 0.2501], ["Si", 0.75, 0.75, 0.2501], ["Si", 0.125, 0.375, 0.2084], ["Si", 0.375, 0.125, 0.2084], ["Si", 0.125, 0.875, 0.2084], ["Si", 0.375, 0.625, 0.2084], ["Si", 0.625, 0.375, 0.2084], ["Si", 0.875, 0.125, 0.2084], ["Si", 0.625, 0.875, 0.2084], ["Si", 0.875, 0.625, 0.2084], ["Si", 0.0, 0.25, 0.1667], ["Si", 0.25, 0.0, 0.1667], ["Si", 0.0, 0.75, 0.1667], ["Si", 0.25, 0.5, 0.1667], ["Si", 0.5, 0.25, 0.1667], ["Si", 0.75, 0.0, 0.1667], ["Si", 0.5, 0.75, 0.1667], ["Si", 0.75, 0.5, 0.1667], ["Si", 0.125, 0.125, 0.125], ["Si", 0.375, 0.375, 0.125], ["Si", 0.125, 0.625, 0.125], ["Si", 0.375, 0.875, 0.125], ["Si", 0.625, 0.125, 0.125], ["Si", 0.875, 0.375, 0.125], ["Si", 0.625, 0.625, 0.125], ["Si", 0.875, 0.875, 0.125], ["Si", 0.9962, 0.0003, 0.0822], ["Si", 0.2495, 0.2534, 0.082], ["Si", 0.0032, 0.4993, 0.0812], ["Si", 0.2456, 0.7562, 0.0818], ["Si", 0.4941, 0.0099, 0.0829], ["Si", 0.7427, 0.2473, 0.083], ["Si", 0.4889, 0.5133, 0.0847], ["Si", 0.7473, 0.7533, 0.0844], ["Si", 0.1382, 0.3843, 0.0369], ["Si", 0.3725, 0.1352, 0.0377], ["Si", 0.1272, 0.8854, 0.0386], ["Si", 0.3865, 0.6537, 0.0389], ["Si", 0.6026, 0.3728, 0.0484], ["Si", 0.8193, 0.075, 0.0459], ["Si", 0.646, 0.9066, 0.0461], ["Si", 0.8757, 0.6303, 0.043], ["Si", 0.1033, 0.2459, 0.9807], ["Si", 0.2503, 0.0115, 0.9924], ["Si", 0.9688, 0.7856, 0.0018], ["Si", 0.277, 0.5112, 0.9982], ["Si", 0.4713, 0.2945, 0.996], ["Si", 0.8194, 0.0218, 0.9773], ["Si", 0.5008, 0.8067, 0.9967], ["Si", 0.7429, 0.4856, 0.0136], ["O", 0.1181, 0.8772, 0.7758], ["N", 0.7843, 0.6787, 0.5124], ["O", 0.0971, 0.7263, 0.6297], ["O", 0.4035, 0.4207, 0.6775], ["Si", 0.5769, 0.6779, 0.8271], ["O", 0.3129, 0.5023, 0.5078], ["P", 0.8896, 0.3595, 0.562], ["Si", 0.836, 0.0322, 0.7523], ["N", 0.2898, 0.9086, 0.8278], ["P", 0.2959, 0.3578, 0.5114], ["P", 0.8431, 0.6404, 0.5587], ["O", 0.1284, 0.5465, 0.5734], ["P", 0.4005, 0.9576, 0.9291], ["O", 0.5557, 0.9924, 0.4459], ["N", 0.5102, 0.0315, 0.9117], ["N", 0.4112, 0.5685, 0.4312], ["N", 0.1947, 0.392, 0.6362], ["N", 0.0723, 0.6103, 0.8129], ["O", 0.6727, 0.0513, 0.9664], ["N", 0.5325, 0.2468, 0.9529], ["O", 0.1181, 0.1029, 0.9935], ["O", 0.8877, 0.0615, 0.9357], ["N", 0.2718, 0.036, 0.9356], ["O", 0.7017, 0.6917, 0.6667], ["P", 0.8296, 0.8179, 0.4954], ["O", 0.7524, 0.4487, 0.4842], ["O", 0.0606, 0.6242, 0.8976], ["P", 0.0707, 0.6046, 0.9448], ["O", 0.8356, 0.7622, 0.84], ["O", 0.9624, 0.7159, 0.5659], ["P", 0.9699, 0.5877, 0.7798], ["Si", 0.4089, 0.5916, 0.4842], ["O", 0.0809, 0.1224, 0.8984], ["P", 0.4037, 0.0474, 0.5293], ["O", 0.8812, 0.3061, 0.4376], ["O", 0.7949, 0.9216, 0.5207], ["O", 0.4561, 0.3342, 0.6037], ["O", 0.7706, 0.6962, 0.9187], ["O", 0.4362, 0.7322, 0.8243], ["N", 0.6954, 0.1769, 0.8984], ["O", 0.1256, 0.14, 0.4216], ["O", 0.2143, 0.2606, 0.9449], ["P", 0.7266, 0.1537, 0.6801], ["Si", 0.4852, 0.4502, 0.6346], ["O", 0.8521, 0.518, 0.6392], ["O", 0.3645, 0.7298, 0.4992], ["Si", 0.1076, 0.6886, 0.5822], ["O", 0.3627, 0.8596, 0.4216], ["O", 0.5469, 0.5635, 0.5014], ["O", 0.3874, 0.8423, 0.8963], ["O", 0.0487, 0.7383, 0.9612], ["P", 0.2195, 0.159, 0.9103], ["O", 0.4283, 0.3159, 0.5263], ["P", 0.5938, 0.1329, 0.9337], ["O", 0.8642, 0.507, 0.7856], ["O", 0.0527, 0.545, 0.7395], ["O", 0.2097, 0.5746, 0.9565], ["N", 0.6617, 0.6263, 0.4344], ["Si", 0.6455, 0.6388, 0.939], ["Si", 0.116, 0.1711, 0.8509], ["N", 0.2497, 0.3098, 0.4699], ["N", 0.8802, 0.1581, 0.7751], ["O", 0.0733, 0.8371, 0.8502], ["O", 0.2907, 0.8248, 0.6554], ["O", 0.0044, 0.3397, 0.5882], ["Si", 0.685, 0.5808, 0.4846], ["P", 0.3606, 0.77, 0.5465], ["P", 0.1912, 0.7425, 0.6671], ["P", 0.5044, 0.2551, 0.5668], ["O", 0.7554, 0.9306, 0.8908], ["O", 0.3727, 0.5488, 0.6225], ["O", 0.4951, 0.2187, 0.4493], ["P", 0.8791, 0.2094, 0.8192], ["O", 0.7412, 0.6563, 0.5894], ["N", 0.2259, 0.596, 0.6824], ["N", 0.8207, 0.3981, 0.9065], ["O", 0.7847, 0.8265, 0.45], ["O", 0.5854, 0.5307, 0.8344], ["P", 0.1791, 0.6215, 0.7334], ["O", 0.2193, 0.7635, 0.5583], ["O", 0.5462, 0.0769, 0.5132], ["O", 0.8605, 0.8767, 0.9841], ["N", 0.9807, 0.5126, 0.9622], ["O", 0.7263, 0.0673, 0.7178], ["N", 0.114, 0.7568, 0.7097], ["P", 0.1488, 0.9189, 0.8197], ["P", 0.0654, 0.9089, 0.4873], ["P", 0.2855, 0.4834, 0.6558], ["O", 0.3816, 0.4124, 0.9844], ["O", 0.6143, 0.7569, 0.8666], ["O", 0.6222, 0.4977, 0.6316], ["Si", 0.8103, 0.067, 0.8934], ["O", 0.7714, 0.3127, 0.5746], ["O", 0.0145, 0.2636, 0.8309], ["Si", 0.0151, 0.8343, 0.7416], ["O", 0.6707, 0.5676, 0.9803], ["O", 0.3981, 0.9121, 0.546], ["N", 0.3904, 0.9024, 0.9756], ["O", 0.45, 0.702, 0.5703], ["Si", 0.8909, 0.3971, 0.4764], ["O", 0.4434, 0.381, 0.8709], ["O", 0.9433, 0.955, 0.7264], ["O", 0.1056, 0.0521, 0.8196], ["O", 0.9331, 0.3221, 0.5171], ["O", 0.9864, 0.986, 0.4556], ["O", 0.8828, 0.0932, 0.8516], ["N", 0.2624, 0.1988, 0.8662], ["O", 0.8877, 0.5075, 0.5523], ["O", 0.1425, 0.6539, 0.4275], ["Si", 0.1413, 0.4048, 0.5898], ["N", 0.7715, 0.2961, 0.8331], ["Si", 0.7529, 0.7889, 0.8801], ["O", 0.9731, 0.7917, 0.4899], ["P", 0.3429, 0.7988, 0.8527], ["O", 0.3199, 0.0696, 0.4954], ["O", 0.8067, 0.3705, 0.9905], ["O", 0.5716, 0.5426, 0.9097], ["P", 0.57, 0.1196, 0.4672], ["O", 0.8387, 0.154, 0.6557], ["O", 0.9813, 0.2691, 0.955], ["N", 0.9163, 0.7293, 0.7629], ["O", 0.611, 0.2188, 0.6727], ["O", 0.5577, 0.7501, 0.9541], ["P", 0.731, 0.3243, 0.8791], ["P", 0.7375, 0.5891, 0.6408], ["O", 0.985, 0.5037, 0.4625], ["Si", 0.1046, 0.6838, 0.8542], ["O", 0.1745, 0.8556, 0.463], ["P", 0.5607, 0.4444, 0.8738], ["O", 0.6595, 0.7144, 0.788], ["O", 0.2118, 0.3401, 0.5495], ["O", 0.406, 0.1283, 0.5688], ["O", 0.7087, 0.1548, 0.4605], ["Si", 0.8954, 0.3901, 0.9504], ["O", 0.7741, 0.9245, 0.7806], ["Si", 0.7943, 0.7808, 0.7917], ["O", 0.2544, 0.6926, 0.8635], ["O", 0.0902, 0.9663, 0.5264]]}, "structure_after_r2scan": {"lattice_angstrom": [[10.88, 0.0, 0.0], [0.0, 10.88, 0.0], [0.0, 0.0, 32.629]], "sites_fractional": [["Si", 0.0167, 0.0419, 0.4097], ["Si", 0.2277, 0.2425, 0.4241], ["Si", 0.0392, 0.5485, 0.4188], ["Si", 0.1946, 0.8007, 0.4251], ["Si", 0.4449, 0.9426, 0.4067], ["Si", 0.7541, 0.2214, 0.4206], ["Si", 0.5492, 0.5284, 0.411], ["Si", 0.7326, 0.7397, 0.4129], ["Si", 0.126, 0.3826, 0.3795], ["Si", 0.3655, 0.1274, 0.3802], ["Si", 0.1106, 0.8917, 0.3693], ["Si", 0.3865, 0.607, 0.3773], ["Si", 0.6302, 0.3572, 0.3811], ["Si", 0.8647, 0.1246, 0.3703], ["Si", 0.612, 0.8629, 0.3701], ["Si", 0.883, 0.6335, 0.3761], ["Si", 0.0009, 0.2571, 0.3345], ["Si", 0.2531, 0.0071, 0.3327], ["Si", 0.9984, 0.7515, 0.3316], ["Si", 0.2487, 0.4971, 0.3351], ["Si", 0.4978, 0.2452, 0.3364], ["Si", 0.7428, 0.9925, 0.332], ["Si", 0.4897, 0.7389, 0.3319], ["Si", 0.7522, 0.4951, 0.3368], ["Si", 0.125, 0.125, 0.2918], ["Si", 0.375, 0.375, 0.2918], ["Si", 0.125, 0.625, 0.2918], ["Si", 0.375, 0.875, 0.2918], ["Si", 0.625, 0.125, 0.2918], ["Si", 0.875, 0.375, 0.2918], ["Si", 0.625, 0.625, 0.2918], ["Si", 0.875, 0.875, 0.2918], ["Si", 0.0, 0.0, 0.2501], ["Si", 0.25, 0.25, 0.2501], ["Si", 0.0, 0.5, 0.2501], ["Si", 0.25, 0.75, 0.2501], ["Si", 0.5, 0.0, 0.2501], ["Si", 0.75, 0.25, 0.2501], ["Si", 0.5, 0.5, 0.2501], ["Si", 0.75, 0.75, 0.2501], ["Si", 0.125, 0.375, 0.2084], ["Si", 0.375, 0.125, 0.2084], ["Si", 0.125, 0.875, 0.2084], ["Si", 0.375, 0.625, 0.2084], ["Si", 0.625, 0.375, 0.2084], ["Si", 0.875, 0.125, 0.2084], ["Si", 0.625, 0.875, 0.2084], ["Si", 0.875, 0.625, 0.2084], ["Si", 0.0, 0.25, 0.1667], ["Si", 0.25, 0.0, 0.1667], ["Si", 0.0, 0.75, 0.1667], ["Si", 0.25, 0.5, 0.1667], ["Si", 0.5, 0.25, 0.1667], ["Si", 0.75, 0.0, 0.1667], ["Si", 0.5, 0.75, 0.1667], ["Si", 0.75, 0.5, 0.1667], ["Si", 0.125, 0.125, 0.125], ["Si", 0.375, 0.375, 0.125], ["Si", 0.125, 0.625, 0.125], ["Si", 0.375, 0.875, 0.125], ["Si", 0.625, 0.125, 0.125], ["Si", 0.875, 0.375, 0.125], ["Si", 0.625, 0.625, 0.125], ["Si", 0.875, 0.875, 0.125], ["Si", 0.0011, 0.9974, 0.0821], ["Si", 0.2539, 0.2507, 0.0819], ["Si", 0.0087, 0.4947, 0.0814], ["Si", 0.2514, 0.7514, 0.0819], ["Si", 0.5001, 0.0036, 0.0835], ["Si", 0.748, 0.2424, 0.0832], ["Si", 0.4929, 0.5087, 0.0847], ["Si", 0.753, 0.7481, 0.0846], ["Si", 0.1451, 0.3812, 0.0365], ["Si", 0.3808, 0.1294, 0.0392], ["Si", 0.1373, 0.8831, 0.0393], ["Si", 0.3956, 0.6506, 0.0391], ["Si", 0.6116, 0.3706, 0.0492], ["Si", 0.8249, 0.0707, 0.0458], ["Si", 0.6535, 0.9021, 0.0464], ["Si", 0.8843, 0.6274, 0.0435], ["Si", 0.1185, 0.24, 0.9803], ["Si", 0.2661, 0.0044, 0.9919], ["Si", 0.9827, 0.7793, 0.0024], ["Si", 0.2882, 0.5052, 0.9991], ["Si", 0.483, 0.2875, 0.9972], ["Si", 0.8319, 0.0144, 0.9776], ["Si", 0.514, 0.801, 0.9968], ["Si", 0.7557, 0.4804, 0.0142], ["O", 0.1435, 0.8623, 0.7753], ["N", 0.7719, 0.6778, 0.516], ["O", 0.0992, 0.7151, 0.6299], ["O", 0.4102, 0.3981, 0.6769], ["Si", 0.5951, 0.6677, 0.8261], ["O", 0.3021, 0.5088, 0.5057], ["P", 0.8888, 0.3575, 0.5639], ["Si", 0.8556, 0.0204, 0.7515], ["N", 0.3062, 0.9007, 0.8307], ["P", 0.2919, 0.3645, 0.5094], ["P", 0.8295, 0.635, 0.562], ["O", 0.1213, 0.5509, 0.5697], ["P", 0.413, 0.9482, 0.9284], ["O", 0.5306, 0.9685, 0.4477], ["N", 0.5226, 0.0232, 0.9116], ["N", 0.4085, 0.5802, 0.4313], ["N", 0.2115, 0.3999, 0.6304], ["N", 0.0911, 0.59, 0.813], ["O", 0.6851, 0.0368, 0.9656], ["N", 0.5489, 0.2328, 0.9564], ["O", 0.136, 0.0982, 0.9947], ["O", 0.9016, 0.0533, 0.9362], ["N", 0.2864, 0.03, 0.9359], ["O", 0.7074, 0.6722, 0.6724], ["P", 0.8084, 0.8203, 0.4995], ["O", 0.7444, 0.4473, 0.4885], ["O", 0.0772, 0.6159, 0.898], ["P", 0.0852, 0.5976, 0.9449], ["O", 0.8557, 0.7495, 0.8394], ["O", 0.9442, 0.7159, 0.5705], ["P", 0.9952, 0.5733, 0.7773], ["Si", 0.3992, 0.6011, 0.4837], ["O", 0.0951, 0.1155, 0.8982], ["P", 0.3979, 0.043, 0.5289], ["O", 0.8666, 0.2973, 0.4419], ["O", 0.7653, 0.9209, 0.5247], ["O", 0.4876, 0.3132, 0.6039], ["O", 0.7881, 0.6894, 0.919], ["O", 0.455, 0.7243, 0.8247], ["N", 0.71, 0.1684, 0.8994], ["O", 0.1195, 0.137, 0.4256], ["O", 0.2281, 0.2533, 0.9443], ["P", 0.7501, 0.1606, 0.6836], ["Si", 0.5106, 0.4207, 0.6381], ["O", 0.8731, 0.5245, 0.6394], ["O", 0.3484, 0.7385, 0.4984], ["Si", 0.0929, 0.6898, 0.5815], ["O", 0.3421, 0.836, 0.4196], ["O", 0.5358, 0.5739, 0.5029], ["O", 0.4029, 0.8296, 0.8978], ["O", 0.0624, 0.7309, 0.962], ["P", 0.2334, 0.1515, 0.9095], ["O", 0.4233, 0.3308, 0.5271], ["P", 0.6075, 0.1221, 0.9338], ["O", 0.8898, 0.4907, 0.7808], ["O", 0.0801, 0.5366, 0.737], ["O", 0.2242, 0.5691, 0.9573], ["N", 0.6613, 0.6169, 0.4359], ["Si", 0.662, 0.6318, 0.9384], ["Si", 0.1334, 0.1577, 0.8496], ["N", 0.2534, 0.3096, 0.4683], ["N", 0.8911, 0.1479, 0.7756], ["O", 0.0907, 0.8208, 0.8491], ["O", 0.2952, 0.822, 0.6488], ["O", 0.0062, 0.3434, 0.5892], ["Si", 0.6759, 0.5789, 0.4866], ["P", 0.3324, 0.7743, 0.5458], ["P", 0.2042, 0.7347, 0.6636], ["P", 0.5115, 0.2538, 0.5607], ["O", 0.7741, 0.9201, 0.8903], ["O", 0.4144, 0.531, 0.6228], ["O", 0.4916, 0.202, 0.4501], ["P", 0.8963, 0.2, 0.8194], ["O", 0.7273, 0.6405, 0.593], ["N", 0.2525, 0.5925, 0.6791], ["N", 0.8256, 0.3913, 0.9106], ["O", 0.7675, 0.8239, 0.4537], ["O", 0.5981, 0.5203, 0.8344], ["P", 0.2069, 0.613, 0.7306], ["O", 0.1882, 0.777, 0.5541], ["O", 0.541, 0.0584, 0.5127], ["O", 0.8728, 0.87, 0.9858], ["N", 0.9969, 0.505, 0.9638], ["O", 0.7498, 0.0555, 0.716], ["N", 0.1381, 0.7489, 0.7083], ["P", 0.1671, 0.9045, 0.8193], ["P", 0.0385, 0.9279, 0.4892], ["P", 0.3097, 0.4779, 0.6519], ["O", 0.3921, 0.4041, 0.9866], ["O", 0.634, 0.7452, 0.8661], ["O", 0.6487, 0.4663, 0.6415], ["Si", 0.8249, 0.0579, 0.8934], ["O", 0.7744, 0.3062, 0.5784], ["O", 0.0329, 0.2516, 0.8298], ["Si", 0.0388, 0.8237, 0.7406], ["O", 0.6869, 0.5581, 0.9795], ["O", 0.3808, 0.9128, 0.5491], ["N", 0.4025, 0.8963, 0.9761], ["O", 0.4041, 0.6947, 0.5718], ["Si", 0.882, 0.3959, 0.4783], ["O", 0.459, 0.3715, 0.8745], ["O", 0.9674, 0.9465, 0.7272], ["O", 0.1179, 0.0361, 0.8199], ["O", 0.9294, 0.3224, 0.5186], ["O", 0.9623, 0.9886, 0.4534], ["O", 0.898, 0.0862, 0.852], ["N", 0.2788, 0.188, 0.8655], ["O", 0.8801, 0.5054, 0.5538], ["O", 0.1472, 0.6556, 0.4285], ["Si", 0.1418, 0.4106, 0.5867], ["N", 0.7944, 0.2921, 0.835], ["Si", 0.7727, 0.7785, 0.8791], ["O", 0.9547, 0.807, 0.4956], ["P", 0.3601, 0.7873, 0.8532], ["O", 0.3133, 0.0631, 0.495], ["O", 0.8268, 0.3643, 0.9945], ["O", 0.5867, 0.5369, 0.9093], ["P", 0.5616, 0.097, 0.4662], ["O", 0.8677, 0.1827, 0.6638], ["O", 0.9931, 0.26, 0.9565], ["N", 0.9413, 0.7174, 0.7627], ["O", 0.6296, 0.2168, 0.6771], ["O", 0.5744, 0.7425, 0.9552], ["P", 0.7461, 0.3172, 0.8798], ["P", 0.7491, 0.5752, 0.6451], ["O", 0.9774, 0.5015, 0.4626], ["Si", 0.1235, 0.6681, 0.8532], ["O", 0.1529, 0.8685, 0.468], ["P", 0.5757, 0.4362, 0.874], ["O", 0.681, 0.7012, 0.7877], ["O", 0.2026, 0.3427, 0.5456], ["O", 0.4071, 0.1327, 0.5659], ["O", 0.7015, 0.1223, 0.457], ["Si", 0.9094, 0.383, 0.9524], ["O", 0.7959, 0.9118, 0.7801], ["Si", 0.8167, 0.7676, 0.7905], ["O", 0.2733, 0.6794, 0.8637], ["O", 0.0606, 0.0009, 0.5254]]}, "definitions": "The barrier for holes is the channel's valence edge less the insulator's, and that for electrons is the insulator's conduction edge less the channel's. By our own rule, the glass's valence edge passes over one filled level for every 20 anions, which in oxides usually puts it 0.2 to 0.7 eV under the highest, and with nitrogen can put it further. Its conduction edge passes over up to as many empty levels that are spread over fewer than ten atoms.", "notes_on_the_results": {"why_null": "Most of this design's stacks have no gap, so charge can cross their interfaces and pin the line-up. The mean barriers are left null, as are those of each stack with no gap."}, "run_times": ["r²SCAN and HSE06 on the channel's crystal in our DFT code (8 atoms): 26 s on 16 vCPUs (Intel Xeon).", "melt, quench and vibrations of the glass with PET-MAD, 6 runs (114 atoms): 2,068 to 2,422 s each on 4 vCPUs (AMD EPYC).", "r²SCAN relaxation of the glass in our DFT code, 4 runs (114 atoms): 486 to 1,021 s each on 16 vCPUs (AMD EPYC, Intel Xeon).", "levels of the glass in our DFT code, once with HSE06 and twice with dielectric-dependent PBE0, 4 runs (114 atoms): 433 to 533 s each on 16 vCPUs (Intel Xeon).", "r²SCAN relaxation of the glass in our DFT code, with no result, 2 runs: 834 to 1,367 s each on 16 vCPUs (AMD EPYC, Intel Xeon).", "melt and quench of the insulator on the channel with PET-MAD, 10 runs (226 atoms): 649 to 1,453 s each on 16 vCPUs (AMD EPYC, Intel Xeon).", "r²SCAN relaxation of the stack in our DFT code, 10 runs (226 atoms): 111 to 513 s each on 16 vCPUs (AMD EPYC, Intel Xeon)."]}